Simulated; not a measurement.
{"formula": "BiOBr", "space_group": "P4/nmm", "property": "relaxed structure and ground state", "method": {"name": "r²SCAN", "program": "ABINIT 10.8.3", "in_general": "The crystal is relaxed with density functional theory in ABINIT, a plane-wave PAW code, using r²SCAN, a meta-GGA functional, with spin. DFT starts from a learned potential's guess (PET-MAD or PET-OMat) where that lies near the starting structure, and from the starting structure too where the guess goes far. A few collinear magnetic orders are tried wherever a moment survives, and the relaxation keeps the starting symmetry unless such an order lowers it. All this is at 0 K, for perfectly ordered crystals, without zero-point energy, spin–orbit coupling, a Hubbard U or long-range dispersion forces. ABINIT's PAW files are the JTH set, which was made with PBE.", "caveats": ["Spin–orbit coupling, which is left out, may narrow this gap. In our tests on 266 insulators with bismuth, pooled over methods from PBE and r²SCAN to hybrids and G₀W₀, it took 0.45 eV off the gap in the median, and up to 1.7.", "With this program's PAW files, the formation energies of some oxides, nitrides and fluorides lay 0.04 to 0.07 eV per atom from another program's in tests."]}, "values": {"volume_Å3_per_atom": 21.94, "density_g_per_cm3": 7.69, "formation_energy_eV_per_atom": -1.238, "band_gap_eV": 2.63, "least_direct_gap_eV": 2.86, "magnetic_order": "none"}, "structure": {"origin_choice": 2, "cell": {"a": 3.927, "c": 8.536}, "sites": [["Bi", "2c", 0.25, 0.25, 0.1464], ["O", "2a", 0.75, 0.25, 0], ["Br", "2c", 0.25, 0.25, 0.6685]], "relaxed_in": "r²SCAN", "starting_structure": "a measured one from the Crystallography Open Database", "before_relaxation": {"space_group": "P4/nmm", "origin_choice": 2, "cell": {"a": 3.916, "c": 8.077}, "sites": [["Bi", "2c", 0.25, 0.25, 0.154], ["O", "2a", 0.75, 0.25, 0], ["Br", "2c", 0.25, 0.25, 0.653]]}}, "measured": ["Measured at an unlisted temperature: a = 3.916 Å and c = 8.077 Å (Wyckoff, Crystal Structures, volume 1, 1963; COD 9009161). The relaxed volume is 6.3% larger. In the measured cell, the relaxed fractional coordinates put every atom within 0.13 Å of its measured place."], "notes_on_the_results": {"notes": ["Relaxed BiOBr: space group P4/nmm, 6 atoms in the primitive cell, 21.94 Å³ per atom, 7.69 g/cm³", "Neighbours: Bi has 4 O at 2.33 Å and 4 Br at 3.20 Å [BiO₄Br₄ square antiprism]. O has 4 Bi at 2.33 Å. Br has 4 Bi at 3.20 Å. The shortest Bi–Bi distance is 3.74 Å.", "The strongest bonds, judged by their lengths, form layers, and the shortest contact between those is Br–Br at 4.00 Å.", "Formation energy: −1.238 eV per atom, from rhombohedral Bi (space group R-3m), O₂ molecules and solid Br₂ (space group Cmce).", "Magnetism: no moments survive from a start with parallel spins.", "Band gap (r²SCAN): 2.63 eV, indirect, from a point near k = (0.4, 0, 0.45) to Z. The least direct gap is 2.86 eV, at Z. Spin–orbit coupling, which is left out, may narrow this gap. In our tests on 266 insulators with bismuth, pooled over methods from PBE and r²SCAN to hybrids and G₀W₀, it took 0.45 eV off the gap in the median, and up to 1.7. Here k is in the reciprocal axes of the conventional cell."]}, "run_times": {"this_calculation": ["ABINIT, r²SCAN single point (6 atoms, 75 k-points, spin-polarised, light settings): 82 s on 16 vCPUs (AMD EPYC).", "The learned potential PET-OMat, finite-difference Hessian to precondition DFT's relaxation, 2 runs (6 atoms): 11 to 15 s each on 4 vCPUs (AMD EPYC).", "ABINIT, r²SCAN relaxation, 2 runs (6 atoms): 3.1 min (75 k-points, 4 steps) and 5.2 min (144 k-points, 3 steps) on 16 vCPUs (AMD EPYC).", "ABINIT, r²SCAN single point with band energies (6 atoms, 64 k-points, bands at 99 k-points): 2.3 min on 16 vCPUs (AMD EPYC).", "Together these used 3.2 vCPU-hours."]}}